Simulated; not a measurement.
{"formula": "Zr4SnSe8", "space_group": "R-3m", "property": "Mössbauer parameters", "of": {"nucleus": "119Sn"}, "method": {"name": "r²SCAN+rVV10", "program": "dft", "known_error": "In our tests its isomer shifts missed 27 measured ones by 0.12 mm/s on average, and its splittings were typically a quarter off, and too large for tin(II)."}, "notes": ["The parameters are for atoms at rest. Velocities are for the γ ray of 23.87 keV. The splitting has the sign of eQVzz, for the excited level's tabulated quadrupole moment Q of −132 mb (Stone, IAEA, INDC(NDS)-0833, 2021).", "The isomer shift is against CaSnO₃ or SnO₂, from the density at the nucleus by a straight line that is fitted to the measured shifts of 27 sites. How well it ranks similar crystals hasn't been tested.", "Spin–orbit coupling is left out, which can move the gradients at and beside Sn. In our tests it moved some heavy elements' by next to nothing, and Bi's in Bi₂Se₃ by over half."], "structure": {"cell": {"a": 7.516, "c": 21.001}, "sites": [["Zr", "3a", 0, 0, 0], ["Zr", "9e", 0.5, 0, 0], ["Sn", "3b", 0, 0, 0.5], ["Se", "6c", 0, 0, 0.2577], ["Se", "18h", 0.1649, 0.8351, 0.078]], "relaxed_in": "r²SCAN+rVV10", "starting_structure": "a calculated one from the Alexandria database"}, "values": {"sites": {"Sn": {"isomer_shift_mm_per_s": 3.76, "quadrupole_splitting_mm_per_s": 0.08, "Vzz_1e21_V_per_m2": -0.91, "asymmetry": 0, "Vzz_axis": "along c"}}}, "ground_state": {"method": "r²SCAN+rVV10", "program": "dft", "energy_above_hull_meV_per_atom": 72, "magnetic_order": "none"}, "notes_on_the_results": {"notes": ["By Löwdin's projections, Sn's valence shell holds 1.84 s and 1.58 p electrons, of which the p orbital along the axis of Vzz holds 0.54 electrons, and the two across it 0.52 each on average. These counts move charge from anions to cations, so they compare only between sites with like neighbours, and to about 0.03 electron. In our tests an imbalance of under 0.2 electron followed the gradient poorly. In a few test crystals an s electron was worth about +3.6 mm/s of shift, and a p electron −0.4."]}, "run_times": {"this_property": ["r²SCAN+rVV10 single point with electric field gradients, 2 runs (13 atoms): 11 s (320 k-points) and 19 s (675 k-points) on 16 vCPUs.", "r²SCAN+rVV10 single point (13 atoms, 320 k-points): 18 s on 16 vCPUs (Intel Xeon).", "Together these used 13 vCPU-minutes."]}}